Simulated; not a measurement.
{"formula": "TiW2", "space_group": "P-3m1", "property": "optical response and colour of a metal", "method": {"name": "r²SCAN", "program": "dft", "known_error": "In our tests on 21 metals, its reflectance near 633 nm missed the measured one by 4 percentage points in the median, but by 19 to 28 in copper, TiN and AuAl₂, and in an earlier test by 38 in VN."}, "notes": ["The spectrum is that of independent particles, without local fields or spin–orbit coupling. The free electrons' damping isn't calculated, but taken as 0.1 eV. The transitions between bands are smeared by 0.1 eV, and their lifetimes, which would smooth peaks and dips, are left out.", "A reflectance is a flat surface's at normal incidence, and the colour is that of its mirror reflection in daylight. They and ε are means over polarisations. The film is free-standing and has that mean ε, and the sunlight is AM1.5G. The sphere is far smaller than the wavelength, and a value for a range is a mean over photon energy.", "These are the figures of the magnetic order that is given, and can change much with that order. The plasma energy and colour can be far off if the moments are false.", "The lowest plasmon is taken as the first energy at which ε₁ rises through zero with an ε₂ under 2, or under 5 if that zero is sharp. The strongest peak of energy loss can lie far higher. Over 8 eV ε₁ often grazes zero, so the plasmon can be many eV wide, and another zero could have counted. Its energy hasn't been tested against measurement."], "caution": "The crystal's structure or ground state is in some doubt; see the notes after the results.", "values": {"unscreened_plasma_energy_of_free_electrons_eV": 5.46, "least_unscreened_plasma_energy_over_polarisations_eV": 5.25, "polarisation_of_plasmon_and_onset": "none, as they are those of the mean ε", "lowest_plasmon_eV": 15.49, "interband_onset_eV": null, "reflectance_percent": {"450 nm": 51, "550 nm": 52, "633 nm": 55, "650 nm": 56}, "permittivity_at_633_nm": {"ε1": -0.11, "ε2": 22}, "interband_ε2": {"0.5 eV": 59, "0.75 eV": 52, "1 eV": 33, "1.25 eV": 40, "1.5 eV": 30, "2 eV": 21, "3 eV": 18, "5 eV": 25}, "plasmonic_quality_−ε1/ε2_at_633_nm": 0.01, "colour_CIELAB": {"L*": 78, "a*": 1, "b*": 2, "C*": 2}, "sunlight_absorbed_by_an_opaque_piece_percent": 39, "daylight_through_a_10_nm_film_percent": 21, "width_of_hyperbolic_range_eV": 0.0, "absorption_of_a_small_sphere_in_water_um2_per_um3": {"400 to 700 nm": 12, "700 to 1350 nm": 4.4}, "mean_interband_ε2_from_800_to_2500_nm": 41}, "structure": {"cell": {"a": 4.487, "c": 2.74}, "sites": [["Ti", "1a", 0, 0, 0], ["W", "2d", "1/3", "2/3", 0.3521]], "relaxed_in": "r²SCAN", "starting_structure": "a guess, made by putting other elements into another crystal's structure, and relaxing or resizing it with learned potentials"}, "ground_state": {"method": "r²SCAN", "program": "dft", "energy_above_hull_meV_per_atom": 9, "magnetic_order": "antiferromagnetic", "kind_of_order_is_decided_in_this_method": false}, "notes_on_the_results": {"notes": ["The free electrons' plasma energy is 5.46 eV (5.4 across c and 5.7 along c). The mean ε₁ first rises through zero at 1.97 eV, but with an ε₂ of 22 that is too damped to count as a plasmon. The lowest zero that is sharp, or has little loss, is the plasmon at 15.49 eV.", "Up to 8 eV, the mean ε₂ of the transitions between bands has a local peak of 25 at 5.0 eV. It is already over 1 at 0.3 eV, the lowest energy that is looked at, so no onset is given. A clear window, in which it stays under 1 just above the plasmon, is looked for only where the plasmon lies under 5 eV.", "At 633 nm, by axis, ε is 0.23 + 22i across c and −0.78 + 21i along c.", "The absorption of a small sphere of it in water has no strong, clear peak between 0.5 and 5 eV. The sphere's plasmon needs ε₁ near −3.5 and a small ε₂.", "From 1.12 eV to 1.24 eV, ε₁ is negative for one polarisation and positive for another, and that is the widest of several such stretches. But to count as hyperbolic it has to be larger in size than ε₂ in both, and no such range is 0.05 eV wide. Within that stretch it comes nearest at 1.16 eV, where ε is 0.87 + 37i across c and −6.8 + 42i along c.", "The remaining notes are on the crystal's structure and ground state.", "The magnetic order is undecided, since the lowest states are too close to rank with confidence. DFT often gives a metal weak moments that the real one lacks, so this one's may not be real."]}, "run_times": {"this_property": ["r²SCAN single point with independent-particle optics (6 atoms, 2,304 k-points, 60 empty bands, spin-polarised): 26 min on 16 vCPUs (AMD EPYC)."]}}